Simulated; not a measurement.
{"material": "amorphous Si₈₉Al₁₁ oxynitride with 82% N", "family": "silicate glasses and oxynitrides", "design": {"base": "Si", "second": "Al", "second_percent": 11, "third": null, "third_percent": 0, "fourth": null, "fourth_percent": 0, "nitrogen": 82}, "nominal_atomic_percent": {"Al": 4.62, "N": 47.54, "O": 10.44, "Si": 37.4}, "method": "One cell of this glass, which learned potentials quenched from the melt and DFT then relaxed. One cell's values scatter about the glass's. Springs kept the hot anions from pairing. So fast a quench leaves more disorder than a real glass has, and the composition may really crystallise or unmix. VASP then calculated the cells in r²SCAN+rVV10 at one k-point, without spin. A cell counts as relaxed if no force is over 0.15 eV/Å. A learned potential proposes how the ions follow a strain or a field, and directions in which it slides are pinned. That can leave one cell's modulus a fifth too high. The moduli are Voigt's averages, an upper bound. Neighbours are counted within 1.32 times the cation's usual distance to its three nearest anions, and their means are over the cations. The mean bond length averages each kind of bond's median. The formation energy is from the elements' crystals and molecules, whose runs had their own cutoff and k-meshes, with no correction. The electrons' responses are plain r²SCAN's. The spectrum is of independent electrons on a finer mesh, with the empty bands raised by HSE06's shift. Tauc's line is fitted where α is 30,000 to 200,000 per cm, and no gap is given where it ends well below the cells' lowest transitions. The index is at 633 nm, from ε∞ in a finite field, with that spectrum's dispersion.", "check_against_measurements": {"summary": "Against measurements on dense films and bulk glasses of oxides and oxynitrides, this method's mean error, and its root-mean-square error in a change, were: density 1% low and 5% (45 cases); Young's modulus 18% low and 21% (29 cases); index 1% high and 3% (34 cases); dielectric constant κ 3% low and 37% (76 cases); Tauc gap 13% low and 23% (31 cases, and 1 with no value). Over amorphous materials of all sorts, they were 1% high and 2% for 50 bond lengths, and 1% high and 13% for 53 coordination numbers. No formation energy or thermal conductivity was compared.", "properties": {"density": {"bar": "met", "least_change_taken_as_resolved": "12%"}, "Young's modulus": {"bar": "missed, with an error in a change of 21% (23% among films), against a bar of 11% and 64% for predicting no change", "least_change_taken_as_resolved": "26%"}, "refractive index": {"bar": "missed, with an error in a change of 4.1% among films, against a bar of 3.5% and 19% for predicting no change", "least_change_taken_as_resolved": "7%"}, "dielectric constant κ": {"bar": "missed, with an error in a change of 37% (45% among films), against a bar of 15% and 90% for predicting no change", "least_change_taken_as_resolved": "57%"}, "Tauc gap": {"bar": "missed, with an error in a change of 23%, against a bar of 9% and 39% for predicting no change", "least_change_taken_as_resolved": "26%"}, "mean bond length": {"bar": "missed, with an error in a change of 2.7% among films, against a bar of 2% and 22% for predicting no change", "least_change_taken_as_resolved": "4%"}, "mean coordination number": {"bar": "missed, with an error in a change of 13% (15% among films), against a bar of 10% and 69% for predicting no change", "least_change_taken_as_resolved": "17%"}}}, "atoms_in_the_cell": {"Al": 5, "N": 47, "O": 11, "Si": 37}, "density_g_per_cm3": 3.078, "youngs_modulus_gpa": 245.753, "mean_coordination": 4.071, "mean_bond_length_angstrom": 1.754, "formation_energy_ev_per_atom": -1.429, "static_dielectric_constant": 8.386, "refractive_index": 1.973, "tauc_gap_ev": 4.888, "bulk_modulus_gpa": 162.219, "shear_modulus_gpa": 98.498, "electronic_dielectric_constant": 3.797, "hse06_gap_between_levels_at_gamma_ev": 4.36, "failures": [], "structure_from_the_learned_potential": {"cubic_cell_side_angstrom": 10.274, "positions_angstrom": {"Al": [[1.585, 5.434, 3.135], [1.62, 8.761, 1.981], [4.772, 2.623, 9.902], [6.951, 0.866, 7.826], [1.961, 8.774, 8.836]], "N": [[5.107, 8.289, 7.622], [8.015, 4.581, 10.165], [9.345, 5.495, 2.133], [7.67, 10.077, 9.368], [0.126, 6.121, 9.844], [6.787, 6.345, 1.626], [4.807, 5.64, 6.441], [1.412, 8.121, 0.258], [0.385, 5.134, 4.467], [1.942, 2.189, 7.791], [4.317, 0.562, 4.266], [6.543, 2.086, 4.774], [2.88, 5.633, 4.693], [8.364, 8.036, 3.363], [8.932, 8.58, 6.039], [0.436, 0.802, 9.517], [1.707, 4.509, 6.971], [3.921, 3.043, 5.809], [6.714, 9.607, 4.861], [2.901, 2.313, 0.103], [7.879, 4.672, 4.669], [2.88, 7.165, 8.711], [4.832, 8.305, 0.242], [3.061, 10.012, 1.906], [8.859, 8.174, 0.968], [9.282, 5.97, 6.883], [10.107, 8.556, 8.49], [6.752, 2.368, 9.017], [4.414, 7.964, 4.794], [5.237, 0.772, 6.979], [8.579, 1.885, 0.536], [7.212, 3.435, 2.338], [3.284, 10.157, 9.182], [7.829, 0.556, 2.531], [1.879, 7.238, 2.937], [0.428, 3.53, 0.555], [8.728, 0.717, 7.331], [1.178, 7.402, 6.183], [2.663, 4.126, 2.307], [4.342, 3.692, 8.408], [5.405, 0.979, 0.431], [5.125, 4.31, 3.779], [7.022, 4.52, 7.428], [4.308, 6.419, 2.389], [9.535, 3.184, 8.403], [9.581, 2.884, 3.212], [9.19, 0.688, 4.639]], "O": [[2.881, 9.377, 6.884], [0.126, 2.66, 5.778], [6.856, 6.991, 5.69], [5.604, 8.786, 2.59], [0.749, 10.105, 6.327], [1.643, 1.554, 3.821], [2.119, 9.411, 4.285], [2.566, 5.076, 10.26], [5.449, 6.062, 9.06], [0.196, 9.782, 2.324], [5.195, 4.183, 0.947]], "Si": [[4.266, 9.824, 7.609], [3.072, 3.397, 7.322], [7.88, 5.432, 6.235], [4.223, 9.984, 0.575], [9.933, 2.309, 9.895], [0.578, 3.171, 7.244], [6.669, 3.631, 3.957], [6.845, 4.664, 1.154], [7.518, 0.737, 4.236], [7.874, 3.665, 8.676], [2.788, 0.432, 3.466], [9.277, 10.173, 8.739], [9.635, 4.904, 0.484], [9.866, 7.501, 6.948], [4.18, 4.612, 5.168], [5.205, 9.345, 4.076], [9.323, 4.558, 3.679], [1.383, 5.688, 5.733], [1.762, 8.962, 5.779], [2.13, 1.307, 9.236], [8.341, 6.93, 2.062], [10.037, 7.783, 10.099], [5.417, 7.45, 1.641], [4.951, 1.659, 5.492], [3.36, 7.021, 3.711], [7.754, 8.234, 4.929], [5.392, 4.9, 7.889], [2.132, 3.665, 0.755], [0.127, 1.907, 4.343], [4.54, 7.416, 9.041], [7.082, 1.105, 10.263], [8.414, 2.191, 2.156], [8.925, 9.381, 2.307], [4.267, 4.71, 2.313], [9.439, 10.197, 6.087], [5.184, 7.287, 6.187], [1.867, 6.455, 9.88]]}}, "structure_relaxed_by_dft": {"cubic_cell_side_angstrom": 10.271, "positions_angstrom": {"Al": [[1.591, 5.433, 3.142], [1.613, 8.756, 1.982], [4.779, 2.633, 9.906], [6.947, 0.87, 7.83], [1.967, 8.767, 8.817]], "N": [[5.11, 8.288, 7.615], [8.013, 4.572, 10.159], [9.338, 5.498, 2.131], [7.662, 10.065, 9.375], [0.13, 6.116, 9.839], [6.788, 6.348, 1.612], [4.798, 5.638, 6.435], [1.425, 8.11, 0.254], [0.384, 5.14, 4.465], [1.939, 2.182, 7.79], [4.319, 0.57, 4.261], [6.54, 2.089, 4.771], [2.879, 5.631, 4.685], [8.356, 8.035, 3.361], [8.928, 8.582, 6.042], [0.429, 0.796, 9.512], [1.706, 4.499, 6.963], [3.924, 3.044, 5.808], [6.713, 9.604, 4.859], [2.898, 2.311, 0.104], [7.876, 4.673, 4.665], [2.885, 7.15, 8.699], [4.828, 8.3, 0.236], [3.054, 10.01, 1.907], [8.867, 8.175, 0.968], [9.276, 5.975, 6.883], [10.111, 8.558, 8.488], [6.74, 2.37, 9.027], [4.417, 7.962, 4.79], [5.242, 0.77, 6.974], [8.575, 1.882, 0.532], [7.211, 3.437, 2.331], [3.289, 10.153, 9.18], [7.828, 0.557, 2.528], [1.869, 7.244, 2.951], [0.424, 3.53, 0.56], [8.717, 0.717, 7.331], [1.177, 7.397, 6.185], [2.659, 4.121, 2.315], [4.342, 3.681, 8.404], [5.396, 0.976, 0.435], [5.123, 4.31, 3.773], [7.02, 4.516, 7.421], [4.311, 6.418, 2.386], [9.532, 3.178, 8.396], [9.575, 2.885, 3.209], [9.191, 0.681, 4.629]], "O": [[2.875, 9.373, 6.89], [0.118, 2.662, 5.775], [6.856, 6.991, 5.691], [5.593, 8.786, 2.587], [0.745, 10.099, 6.325], [1.647, 1.558, 3.831], [2.124, 9.407, 4.284], [2.562, 5.069, 10.264], [5.452, 6.053, 9.053], [0.194, 9.782, 2.324], [5.193, 4.184, 0.946]], "Si": [[4.271, 9.82, 7.608], [3.07, 3.388, 7.324], [7.881, 5.423, 6.232], [4.217, 9.979, 0.581], [9.93, 2.312, 9.894], [0.576, 3.168, 7.242], [6.667, 3.63, 3.949], [6.845, 4.664, 1.152], [7.515, 0.739, 4.234], [7.869, 3.658, 8.671], [2.787, 0.434, 3.466], [9.269, 10.165, 8.739], [9.63, 4.905, 0.481], [9.864, 7.506, 6.952], [4.177, 4.611, 5.161], [5.205, 9.347, 4.075], [9.323, 4.561, 3.676], [1.383, 5.687, 5.734], [1.759, 8.957, 5.775], [2.129, 1.304, 9.238], [8.338, 6.933, 2.058], [10.047, 7.78, 10.097], [5.415, 7.448, 1.632], [4.954, 1.664, 5.49], [3.36, 7.023, 3.706], [7.756, 8.236, 4.931], [5.386, 4.892, 7.878], [2.126, 3.658, 0.764], [0.123, 1.909, 4.339], [4.541, 7.408, 9.032], [7.074, 1.098, 10.268], [8.41, 2.194, 2.149], [8.917, 9.384, 2.305], [4.262, 4.708, 2.311], [9.432, 10.203, 6.085], [5.182, 7.283, 6.184], [1.872, 6.45, 9.872]]}}, "run_times": ["melt and quench on the learned potential PET-MAD-S 1.6 (with VASP's single points, to correct its pressure), 6 runs (98 to 102 atoms): 3,548 to 6,134 s each on 4 vCPUs (AMD EPYC, Intel Xeon).", "r²SCAN+rVV10 relaxation in VASP, 6 runs (98 to 102 atoms): 244 to 397 s each on 16 vCPUs (AMD EPYC, Intel Xeon).", "r²SCAN response to a field in VASP, 4 runs (98 to 102 atoms): 904 to 1,037 s each on 16 vCPUs (AMD EPYC).", "r²SCAN+rVV10 force constants in VASP, 4 runs (98 to 102 atoms): 376 to 554 s each on 16 vCPUs (AMD EPYC).", "r²SCAN+rVV10 elastic constants in VASP, 6 runs (98 to 102 atoms): 556 to 1,007 s each on 16 vCPUs (AMD EPYC, Intel Xeon).", "HSE06 levels in VASP, 4 runs (98 to 102 atoms): 55 to 173 s each on 16 vCPUs (AMD EPYC, Intel Xeon).", "r²SCAN optical spectrum in VASP, 4 runs (98 to 102 atoms): 317 to 575 s each on 16 vCPUs (AMD EPYC)."]}